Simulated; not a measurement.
{"formula": "Mg3Rh2", "space_group": "I4/mmm", "property": "electric field gradients and quadrupole couplings", "method": {"name": "r²SCAN", "program": "dft", "known_error": "In our tests on 74 crystals, 83 quadrupole couplings of various elements lay typically 10% from the measured ones, and within 25% four times in five, though small ones can be far off."}, "notes": ["The gradients are for atoms at rest. Vzz is the tensor's principal value of largest size. A coupling is the size of eQVzz/h, for the isotope's tabulated quadrupole moment Q (Stone, IAEA, INDC(NDS)-0833, 2021). A site's number counts its element's sites in the structure's order."], "caution": "Some of these results are doubtful; see the notes after them.", "structure": {"cell": {"a": 3.163, "c": 15.913}, "sites": [["Mg", "2a", 0, 0, 0], ["Mg", "4e", 0, 0, 0.185], ["Rh", "4e", 0, 0, 0.4012]], "relaxed_in": "r²SCAN", "starting_structure": "a guess, made by putting other elements into another crystal's structure, and relaxing or resizing it with learned potentials"}, "values": {"sites": {"Mg1": {"Vzz_1e21_V_per_m2": -0.31, "asymmetry": 0.0, "Vzz_axis": "along c (towards a neighbouring Mg)", "isotope": "25Mg", "quadrupole_coupling_size_MHz": 1.48, "highest_NQR_line_MHz": 0.443}, "Mg2": {"Vzz_1e21_V_per_m2": 0.68, "asymmetry": 0.0, "Vzz_axis": "along c", "isotope": "25Mg", "quadrupole_coupling_size_MHz": 3.3, "highest_NQR_line_MHz": 0.989}, "Rh": {"Vzz_1e21_V_per_m2": 2.19, "asymmetry": 0.0}}}, "ground_state": {"method": "r²SCAN", "program": "dft", "energy_above_hull_meV_per_atom": 0, "magnetic_order": "none"}, "notes_on_the_results": {"notes": ["At Rh, a coarser mesh of k-points may change the gradient by up to a quarter, or by 0.04 × 10²¹ V/m² where it is small."]}, "run_times": {"this_property": ["r²SCAN single point with electric field gradients, 2 runs (5 atoms): 13 s (2,304 k-points) and 21 s (5,400 k-points) on 4 vCPUs (AMD EPYC)."]}}